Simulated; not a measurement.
{"material": "amorphous B₄₉Si₄₀P₁₁ oxide", "nominal_atomic_percent": {"B": 17.44, "O": 64.41, "P": 3.91, "Si": 14.23}, "how_its_cells_were_made": "The learned potential PET-MAD-S 1.6 cooled 6 melts of about 103 atoms (starting temperature 3900 to 4500 K) at 110 to 120 K/ps, with its pressure corrected to DFT's, to 45% of their starting temperature, and then to 300 K in a few ps. VASP, in r²SCAN+rVV10 without spin, then relaxed each glass's atoms and volume at 0 K. Springs kept the hot anions from pairing. So fast a quench leaves more disorder than a real glass has, and the composition may really crystallise or unmix.", "cell": "Number 1 of 6. One cell's values scatter about the glass's.", "atoms_in_the_cell": {"B": 18, "O": 65, "P": 4, "Si": 14}, "structure": {"method": "A learned potential's quench, last relaxed in r²SCAN+rVV10 by our DFT code.", "cubic_cell_side_angstrom": 11.143, "positions_angstrom": {"B": [[7.25, 0.22, 2.23], [6.94, 2.74, 2.17], [2.42, 2.68, 8.29], [9.79, 2.81, 0.07], [4.44, 0.19, 0.27], [0.66, 6.71, 5.73], [10.65, 10.52, 0.04], [3.85, 10.77, 2.67], [6.02, 9.96, 5.87], [2.52, 7.9, 0.93], [1.49, 8.97, 5.83], [0.78, 2.33, 6.47], [6.86, 7.96, 10.01], [11.03, 4.35, 5.17], [4.93, 8.73, 3.87], [0.72, 8.44, 10.55], [9.12, 5.19, 8.21], [0.86, 2.95, 10.2]], "O": [[0.68, 9.95, 6.29], [6.1, 2.94, 6.72], [3.3, 5.39, 3.55], [5.58, 8.1, 9.6], [0.57, 3.65, 6.12], [3.55, 8.23, 0.11], [1.24, 8.14, 0.65], [2.89, 2.99, 4.42], [6.95, 10.95, 5.78], [4.94, 1.49, 0.13], [4.69, 7.37, 3.76], [1.58, 3.37, 9.12], [8.4, 1.72, 4.71], [3.5, 4.94, 6.17], [9.54, 10.58, 5.2], [8.45, 2.94, 10.93], [7.65, 8.43, 6.83], [10.12, 0.5, 10.32], [0.83, 7.43, 9.61], [3.77, 2.61, 8.52], [7.13, 10.83, 0.99], [0.16, 5.68, 4.99], [4.32, 9.55, 2.96], [5.18, 9.87, 6.95], [10.25, 2.32, 1.26], [3.5, 0.58, 3.58], [4.58, 5.12, 8.6], [0.15, 9.6, 10.25], [9.55, 9.82, 0.71], [7.76, 7.32, 9.17], [5.35, 4.0, 4.53], [0.4, 11.09, 1.04], [2.83, 9.1, 6.04], [8.06, 10.23, 9.69], [6.04, 3.42, 1.34], [8.57, 6.07, 7.26], [9.87, 10.9, 7.78], [7.28, 8.37, 0.09], [6.26, 3.18, 9.51], [6.63, 1.45, 2.44], [5.79, 9.13, 4.8], [10.28, 5.55, 8.81], [4.19, 3.79, 10.86], [1.89, 2.03, 7.22], [3.37, 9.08, 8.69], [1.44, 2.21, 0.04], [4.34, 7.3, 7.09], [7.96, 3.42, 2.73], [9.87, 8.01, 8.03], [0.82, 6.64, 7.1], [6.03, 5.46, 6.41], [8.22, 1.52, 8.73], [1.33, 1.82, 2.63], [7.74, 4.21, 5.19], [10.67, 3.29, 10.26], [8.45, 4.07, 8.45], [1.01, 7.88, 5.13], [11.09, 1.35, 6.05], [4.71, 10.48, 10.43], [3.72, 2.76, 1.97], [10.12, 3.76, 4.32], [7.83, 10.71, 3.26], [4.9, 5.95, 1.64], [3.66, 11.08, 1.34], [2.76, 7.28, 2.15]], "P": [[4.71, 2.86, 0.81], [8.38, 7.57, 7.74], [6.33, 4.04, 5.8], [4.0, 6.48, 2.66]], "Si": [[11.07, 6.92, 8.4], [10.59, 10.97, 6.36], [0.54, 1.51, 1.24], [4.57, 5.74, 7.11], [3.74, 4.33, 4.69], [8.08, 9.8, 0.13], [7.85, 2.92, 9.4], [9.1, 0.21, 9.11], [4.27, 8.96, 10.03], [3.94, 8.86, 7.19], [4.75, 3.65, 9.26], [2.82, 1.99, 3.15], [8.62, 3.22, 4.21], [8.15, 0.12, 4.76]]}}, "density": {"method": "The volume that VASP's r²SCAN+rVV10 gave after the learned potential's quench.", "known_error": "It was 4% from the measured density (root mean square) in 45 oxide glasses and dense films.", "g_per_cm3": 2.1}, "thermal_conductivity": {"method": "Calculated by the harmonic theory of Allen and Feldman, in r²SCAN+rVV10 without spin, by our plane-wave PAW DFT code. That relaxed the cell's atoms again at its volume, to 0.003 eV/Å, and found its force constants by perturbation theory, at 500 eV and Γ. They were interpolated to 4×4×4 wavevectors, with the long-ranged forces of the Born charges. A mode's diffusivity sums its couplings to the others by the heat flux, and we gave that sum's delta function a Gaussian's standard deviation of 1.8 meV, which is four spacings of the lower half of the modes. The modes have Bose–Einstein statistics, and the structure is frozen at every temperature. Anharmonicity, the long free paths of sound waves, any electrons' heat and a film's interfaces are left out.", "known_error": "It usually reads low, and it failed its check on films. For about 55 bulk oxide glasses at room temperature, it gave a median 0.8 of the measured value, and 0.65 to 1.1 for eight in ten. About a quarter of those were measured as diffusivities, which we multiplied by our own heat capacities. For 19 oxide and nitride films the median was 0.8 too, but that range was 0.5 to 1.6, and it predicted the changes between one laboratory's films no better than assuming none. In–Zn and In–Ga–Zn oxides read 0.45 to 0.75, and no oxide of Hf or Zr could be checked. Other temperatures are nearly unchecked, and the cold values can be much lower still, as Si₃N₄'s was at 100 K.", "at_300_k_w_per_m_k": 0.644, "along_x_y_and_z_at_300_k_w_per_m_k": [0.673, 0.678, 0.581], "by_temperature_w_per_m_k": {"100 K": 0.329, "150 K": 0.441, "200 K": 0.525, "250 K": 0.591, "300 K": 0.644, "400 K": 0.726, "500 K": 0.784, "600 K": 0.826}}, "dielectric_response": {"method": "Perturbation theory in r²SCAN+rVV10 by our DFT code, on a shifted 2×2×2 mesh, with the ions' part from the harmonic modes at Γ. One soft mode can dominate that part in a cell.", "known_error": "These weren't themselves checked against measurements. In 356 oxide cells both constants were a median 2% above those of a method in VASP, whose static constant erred by about 25% against measured oxides. That one was 1.6 to 1.8 times too high for five of nine films with much La or Zr, and only 0.4 to 0.6 of the four highest measured constants, those of Nb₂O₅, SrTa₂O₆, LaLuO₃ and a bismuth borate.", "electronic_dielectric_constant": 2.16, "static_dielectric_constant": 3.84, "mean_born_charges_e": {"B": 2.28, "O": -1.54, "P": 3.37, "Si": 3.27}}, "run_times": ["r²SCAN+rVV10 relaxation, perturbation theory with a field and Allen–Feldman sums in our DFT code (101 atoms): 433 s on 16 vCPUs (AMD EPYC)."]}